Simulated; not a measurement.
{"title": "A matched pair for the selective deposition of Mo: Mo(CO)₆, with Si(nPr)(OMe)₃ as the inhibitor, on W(110) and on Si₃N₄", "precursor": "Mo(CO)₆ [hexacarbonylmolybdenum]", "inhibitor": "Si(nPr)(OMe)₃ [trimethoxy(propyl)silane]", "co-reactant": "H₂ [hydrogen]", "series": ["Selective deposition: each precursor, after Si(nPr)(OMe)₃ [trimethoxy(propyl)silane], on two surfaces. The first is bare W(110), and the second is amorphous Si₃N₄ with 4.3 NH₂ and 4.3 NH per nm²", "Selective deposition: Mo(CO)₆ [hexacarbonylmolybdenum], after each inhibitor, on two surfaces. The first is bare W(110), and the second is amorphous Si₃N₄ with 4.3 NH₂ and 4.3 NH per nm²"], "method": "Plane-wave PAW DFT, on periodic slabs. Learned potentials quenched any glass and proposed the poses and paths, and r²SCAN+rVV10 refined the lowest, so it gives the structures, bond lengths and charges. The other functionals' energies are single points on those structures, with hybrids only where the slab has a gap. A lower pose or path may exist, and only a few sorts of first reaction were searched. On a layer those were up to three sorts at what is left of the surface, and one attack on the inhibitor.", "known_errors": "Such calculations failed our test of whether they predict a measured selectivity. A kinetic rule, which we fixed beforehand, turned their energies into a call of growth on one surface, on the other, or with no selectivity. It was right for 22 of 50 published cases (44%), where always saying “no selectivity” is right for 25. Of the 25 selective cases it got 6 and had 3 backwards, and it called 9 of the other 25 selective. Where all the functionals agreed it was right for 19 of 38. On 24 further cases it got 11, as does that same guess. This tests the slabs, the energies and that rule together, and says nothing of any one energy's accuracy. The simpler comparisons of rates that are given here weren't tested themselves, and neither they nor the methods' agreement should be read as a forecast of whether or where a film grows. Each surface is one small, ideal patch, which is taken to stay as it is. A rate is that of the most reactive site that was found, however scarce, so a face with few such sites can seem as reactive as one with many. Steps, grain boundaries, dirt, later reactions, the precursor's decomposition in the gas and the growth of nuclei are left out, so a ratio of first steps' rates isn't a film's selectivity. This method's transition states missed our check against measurements: r²SCAN+rVV10 put 18 of 19, mostly of small molecules on silicon and metals, lower against the gas than experiments do, and was off by 0.38 eV on average (76% of their mean size, or 3.7 decades in a rate at 250 °C), and rev-vdW-DF2 by 0.30 eV (59%). A second check judged r²SCAN+rVV10's mean errors by pass marks that we fixed beforehand. Its measurements are mostly of small molecules, and its desorptions mostly of weakly bound ones, near 200 K. The 55 free-energy barriers to desorption from metals were 22% off, mostly too high, which passes, but is no better than guessing one value for all (rev-vdW-DF2 was 30% off, mostly too low, and misses). Without Au and Ag r²SCAN+rVV10's error is 32%, which would miss. The 31 on bare oxides and graphite were 18% off, which passes (rev-vdW-DF2 was 29% off, and misses). The 20 prefactors of desorption were 1.5 decades off, mostly too high, which only just passes, but is no better than guessing one value for all. The 16 free-energy barriers to a first reaction on metals were 26% off, mostly too low, which misses (rev-vdW-DF2 was 26% off, mostly too low, and misses). The 14 free-energy barriers to a layer's decomposition on metals were 51% off, mostly too high, which misses, and is no better than guessing one value for all (rev-vdW-DF2 was 50% off, and misses). The worst was four times too high, in a perfect layer that left its fragments no free site, and 3 more layers gave no value. The 10 chances that a precursor reacts at a collision were 4.2 decades off, too high in 8, which misses, and is no better than guessing one value for all (rev-vdW-DF2 was 4.0 decades off, too high in 8, and misses). About half of those references are our estimates from the dose that saturates a face, whereas the calculation is for its best site. The 12 chances that H₂ or CH₄ reacts at a collision with a metal were 1.6 decades off, too high in 12, which passes (rev-vdW-DF2 was 1.0 decades off, too high in 10, and passes). The 43 full layers' densities were 27% off, which misses. On metals the outcome was right for 42 of 43 molecules that react on heating, and 18 of 27 that leave whole, which misses. Another 5 of its slowest cases hadn't ended. No rate was checked for a precursor of Mo, Ru or Hf, on a native oxide, or for any precursor on a layer. The Si₃N₄ slab isn't in its lowest form. The values here count from the slab as it was prepared, unless they say otherwise.", "definitions": "Energies are electronic ones, in eV, with no zero-point term. A binding energy, a top and a reaction energy count from the surface and the molecule apart, and are negative where they lie lower. A reaction's top is its highest saddle, or what stands in for one, and its products may lie higher still. Its barrier is that top above the whole molecule's bound state, as it's given. No barrier was searched between that state and the gas or a path's start, so the desorption barrier is taken as the binding's size. A reaction's values are those of the site where its path was followed, and its product may lie lower at another. A table of the fastest reaction's rates takes each method's own fastest at each temperature. But on a layer each reaction's way in from the gas was followed too, and gives the top where it's the harder step. A layer's loss counts from the intact layer, with any co-reactant apart. It's that of one of the better-held molecules, so a weaker one may go sooner, and the last ones later. A method that has no value for it is given r²SCAN+rVV10's in the fates. Those and the uptakes are a freshly dosed layer's, before any co-reactant. A star marks what is bound to the surface, and ·H a molecule or ligand that has taken up a hydrogen.", "rates": {"about": "Rates are by transition-state theory, from each named method's energies on r²SCAN+rVV10's structures, with a value for each temperature. The spread is the range of the methods' logarithms. rev-vdW-DF2 and optB88-vdW are close kin, so their agreement shows little. Gases are ideal, with their translation, rigid rotation, symmetry number and spin. Calculated vibrations are r²SCAN+rVV10's harmonic ones, of the whole molecule and of the surface's light atoms that it engages. A small imaginary one counts as real, and any under 50 cm⁻¹ is raised to that. Estimated vibrations come from a rule of ours, which turns a gas's rigid motions into soft vibrations and is fitted to calculated ones, so their prefactors are only typical ones. On 919 calculated states, most of them outside that fit, it misses the free energy's thermal part by 12% on average (about 13-fold in a rate at 280 °C), and by far more with bulky ligands, so it's shifted to match a like calculated state where there is one. For a bulky precursor that is bonded or reacting on an insulator's layer, that shift instead comes from fits of ours to how tightly its structure is held, made on about 4,000 calculated states. With each face left out in turn, they miss those states' thermal part by 5% on average (about threefold in a rate at 250 °C). They're less sure in the most crowded states, and at a top that is no saddle. On a conductor's layer the same fits are used, and are less sure, since they were made on insulators. They're corrected there by half of their mean miss on the clean face, for that precursor or else for others. Every site is taken to cover 0.2 nm², to match the calculated one, to ignore its neighbours and to trap each molecule that strikes it while it's empty. Desorption follows from that by detailed balance. “At once” marks a constant over kT/h, about 10¹³ s⁻¹, where this theory fails and no spread is given. A reaction's rate is how fast an unreacted site is converted for good, if that were its only reaction. A product can fall back until its by-product leaves, or until a further step uses it up, which is assumed to take a second. Only the time that a site spends unreacted is counted, so a rate can exceed that step's. A reaction with no barrier, whose product lies below the bound molecule, is taken straight from the gas, with no wait as that molecule, so its rate is an upper limit. A layer's group that leaves as a molecule counts as lost only once it's in the gas. An H atom that splits off an arriving molecule on a metal is assumed not to return. The rate includes the wait for a molecule, so it can't exceed the collisions, and methods that all reach that limit may still differ on the barrier. Tunnelling, other conformers and a weakly bound molecule's free gliding are left out, so the spread isn't the whole error. These are single steps on an ideal face, and not rates of growth.", "celsius": [150, 250, 350], "pressures_Pa": {"precursor": 10, "inhibitor": 100, "co-reactant": 100}}, "surfaces": {"W(110)": {"is": "bare W(110)", "work_function_eV": {"r²SCAN+rVV10": 4.99}}, "Si₃N₄": {"is": "amorphous Si₃N₄ with 4.3 NH₂ and 4.3 NH per nm²", "note": "This is one patch of 1.2 nm² of one glass, whose sites differ from each other and from other patches'. Its top has tetrahedra that share an edge, which may be unusually reactive.", "slab's_band_edges_from_the_vacuum_eV": {"r²SCAN+rVV10": {"highest_filled": -4.53, "lowest_empty": -0.76}, "HSE06-D3(BJ)": {"highest_filled": -5.15, "lowest_empty": -0.75}}}}, "precursor_on_the_clean_surfaces": {"W(110)": {"cell": "1.13 nm², 64 atoms before the gas, 3×3 k-points and 540 eV", "doubts": ["Some of these results are doubtful; see the notes after them."], "whole_molecule": {"held_by": "8 bonds between its C and the face's W, 4 bonds between its Mo and the face's W and 4 bonds between its O and the face's W", "shortest_distances_Å": {"its C to the face's W": 2.01, "its Mo to the face's W": 2.74, "its O to the face's W": 2.05}, "its_most_stretched_bond": "Mo–C, by 27%", "bader_charge_of_the_bound_molecule_e": -3.26, "binding_energy_eV": {"r²SCAN+rVV10": -5.52, "rev-vdW-DF2": -4.76, "optB88-vdW": -4.43, "spread": "1.09 eV (20%)"}, "vibrations": "calculated", "desorption": {"log10_prefactor_per_second_at_250_C": 19.9, "log10_rate_constant_per_second": {"r²SCAN+rVV10": [-46.4, -33.7, -25.1], "rev-vdW-DF2": [-37.3, -26.3, -18.9], "optB88-vdW": [-33.3, -23.1, -16.2], "spread": [13.1, 10.6, 8.9]}}}, "fastest_reaction_by_r²SCAN+rVV10_at_250_C": {"equation": "Mo(CO)₆ → Mo(CO)₅* + CO*", "doubts": ["Some of these results are doubtful; see the notes after them."], "sort": "scission of its Mo–CO bond", "lengths_at_its_top_Å": {"Mo–C, parting": 2.58}, "bader_charge_of_the_gas's_atoms_at_its_end_e": -3.26, "barrier_eV": "Its top lies below the bound state that is given.", "top_eV": {"r²SCAN+rVV10": -5.6, "rev-vdW-DF2": -4.84, "optB88-vdW": -4.5, "spread": "1.10 eV (20%)"}, "reaction_energy_eV": {"r²SCAN+rVV10": -6.22, "rev-vdW-DF2": -5.41, "optB88-vdW": -5.06, "spread": "1.16 eV (19%)"}, "vibrations": "calculated and estimated", "notes_on_the_results": {"doubts": ["A constrained structure stands in for its transition state, so its rate is rough.", "Its reaction energy is that of a lower form of the product, to which no way was calculated."]}}, "log10_rate_of_the_fastest_reaction_per_site_per_second": {"r²SCAN+rVV10": [4.2, 4.2, 4.1], "rev-vdW-DF2": [4.2, 4.1, 4.1], "optB88-vdW": [4.2, 4.1, 4.1], "spread": [0.0, 0.1, 0.0]}, "notes_on_the_results": {"doubts": ["The bound molecule has a bond far longer than in the gas (Mo–C, by 27%), so it's only loosely called whole."]}}, "Si₃N₄": {"cell": "1.16 nm², 105 atoms before the gas, 1×1 k-points and 540 eV", "whole_molecule": {"held_by": "1 hydrogen bond between its O and the face's H", "shortest_distances_Å": {"its O to the face's H": 2.25}, "bader_charge_of_the_bound_molecule_e": -0.04, "binding_energy_eV": {"r²SCAN+rVV10": -0.55, "rev-vdW-DF2": -0.41, "optB88-vdW": -0.62, "HSE06-D3(BJ)": -0.67, "ωB97M-V": -0.6, "spread": "0.26 eV (47%)"}, "vibrations": "calculated", "desorption": {"log10_prefactor_per_second_at_250_C": 16.8, "log10_rate_constant_per_second": {"r²SCAN+rVV10": [11.6, 12.6, "at once"], "rev-vdW-DF2": ["at once", "at once", "at once"], "optB88-vdW": [10.7, 11.9, 12.7], "HSE06-D3(BJ)": [10.1, 11.4, 12.3], "ωB97M-V": [10.9, 12.1, 12.8]}}}, "fastest_reaction_by_r²SCAN+rVV10_at_250_C": {"equation": "Mo(CO)₆ → Mo(CO)₅* + CO", "sort": "loss of its CO to the gas", "lengths_at_its_top_Å": {"Mo–C, parting": 2.66, "Mo–N, forming": 2.89}, "barrier_eV": {"r²SCAN+rVV10": 1.09, "rev-vdW-DF2": 1.07, "optB88-vdW": 1.05, "HSE06-D3(BJ)": 1.16, "ωB97M-V": 1.17, "spread": "0.12 eV (11%)"}, "top_eV": {"r²SCAN+rVV10": 0.54, "rev-vdW-DF2": 0.66, "optB88-vdW": 0.43, "HSE06-D3(BJ)": 0.49, "ωB97M-V": 0.57, "spread": "0.23 eV (43%)"}, "reaction_energy_with_the_by_product_in_the_gas_eV": {"r²SCAN+rVV10": -0.04, "rev-vdW-DF2": 0.04, "optB88-vdW": -0.15, "HSE06-D3(BJ)": -0.2, "ωB97M-V": -0.19, "spread": "0.24 eV"}, "desorption_barrier_of_the_by_product_eV": {"r²SCAN+rVV10": 0.32, "rev-vdW-DF2": 0.29, "optB88-vdW": 0.37, "HSE06-D3(BJ)": 0.35, "ωB97M-V": 0.32, "spread": "0.08 eV (25%)"}, "vibrations": "calculated", "log10_prefactor_per_second_at_250_C": 12.6}, "log10_rate_of_the_fastest_reaction_per_site_per_second": {"r²SCAN+rVV10": [-7.6, -6.2, -5.2], "rev-vdW-DF2": [-9.0, -7.4, -6.2], "optB88-vdW": [-6.2, -5.1, -4.3], "HSE06-D3(BJ)": [-6.9, -5.7, -4.8], "ωB97M-V": [-7.9, -6.4, -5.4], "spread": [2.8, 2.3, 1.9]}, "other_reactions": [{"equation": "Mo(CO)₆ → MoC₆O₆(NH₂)*, with what it took from the face in brackets", "doubts": ["Some of these results are doubtful; see the notes after them."], "r²SCAN+rVV10": {"top_eV": 1.0, "reaction_energy_eV": -0.6}, "notes_on_the_results": {"doubts": ["Its reaction energy is that of a lower form of the product, to which no way was calculated."]}}]}}, "inhibitor_on_the_clean_surfaces": {"W(110)": {"cell": "1.13 nm², 64 atoms before the gas, 3×3 k-points and 540 eV", "doubts": ["Some of these results are doubtful; see the notes after them."], "whole_molecule": {"held_by": "2 bonds between its Si and the face's W and 4 bonds between its O and the face's W", "shortest_distances_Å": {"its Si to the face's W": 2.61, "its O to the face's W": 2.15}, "its_most_stretched_bond": "Si–O, by 26%", "bader_charge_of_the_bound_molecule_e": -0.95, "binding_energy_eV": {"r²SCAN+rVV10": -2.41, "rev-vdW-DF2": -2.03, "optB88-vdW": -2.0, "spread": "0.41 eV (17%)"}, "vibrations": "calculated", "desorption": {"log10_prefactor_per_second_at_250_C": 21.8, "log10_rate_constant_per_second": {"r²SCAN+rVV10": [-6.4, -1.0, 2.6], "rev-vdW-DF2": [-1.8, 2.7, 5.8], "optB88-vdW": [-1.5, 3.0, 6.0], "spread": [4.9, 4.0, 3.4]}}}, "fastest_reaction_by_r²SCAN+rVV10_at_250_C": {"equation": "Si(nPr)(OMe)₃ → C₆H₁₅O₃Si* + H*, by C–H scission", "doubts": ["Some of these results are doubtful; see the notes after them."], "sort": "scission of one of its C–H bonds", "lengths_at_its_top_Å": {"C–H, parting": 1.46}, "bader_charge_of_the_gas's_atoms_at_its_end_e": -1.93, "barrier_eV": {"r²SCAN+rVV10": 0.49, "rev-vdW-DF2": 0.49, "optB88-vdW": 0.56, "spread": "0.07 eV (14%)"}, "top_eV": {"r²SCAN+rVV10": -1.93, "rev-vdW-DF2": -1.54, "optB88-vdW": -1.44, "spread": "0.49 eV (25%)"}, "reaction_energy_eV": {"r²SCAN+rVV10": -3.48, "rev-vdW-DF2": -2.91, "optB88-vdW": -2.77, "spread": "0.71 eV (20%)"}, "vibrations": "calculated and estimated", "log10_prefactor_per_second_at_250_C": 13.6, "notes_on_the_results": {"doubts": ["In its product's settled form a further bond (Si–O) is 53% longer than in the gas, and so has all but parted.", "Its reaction energy is that of a lower form of the product, to which no way was calculated."]}}, "log10_rate_of_the_fastest_reaction_per_site_per_second": {"r²SCAN+rVV10": [5.3, 5.3, 5.2], "rev-vdW-DF2": [5.3, 5.3, 5.2], "optB88-vdW": [5.3, 5.3, 5.2], "spread": [0.0, 0.0, 0.0]}, "other_reactions": [{"equation": "Si(nPr)(OMe)₃ → Si(nPr)(OMe)₂* + OMe*", "doubts": ["Some of these results are doubtful; see the notes after them."], "r²SCAN+rVV10": {"top_eV": -2.28, "reaction_energy_eV": -3.14}, "notes_on_the_results": {"doubts": ["Its reaction energy is that of a lower form of the product, to which no way was calculated."]}}], "notes_on_the_results": {"doubts": ["The bound molecule has a bond far longer than in the gas (Si–O, by 26%), so it's only loosely called whole."]}}, "Si₃N₄": {"cell": "1.16 nm², 105 atoms before the gas, 1×1 k-points and 540 eV", "whole_molecule": {"held_by": "3 hydrogen bonds between its O and the face's H", "shortest_distances_Å": {"its O to the face's H": 2.13}, "bader_charge_of_the_bound_molecule_e": -0.01, "binding_energy_eV": {"r²SCAN+rVV10": -0.92, "rev-vdW-DF2": -0.81, "optB88-vdW": -1.1, "HSE06-D3(BJ)": -0.98, "ωB97M-V": -1.02, "spread": "0.29 eV (32%)"}, "vibrations": "calculated", "desorption": {"log10_prefactor_per_second_at_250_C": 19.6, "log10_rate_constant_per_second": {"r²SCAN+rVV10": [10.0, 11.8, 13.1], "rev-vdW-DF2": [11.3, 12.9, "at once"], "optB88-vdW": [7.8, 10.1, 11.6], "HSE06-D3(BJ)": [9.3, 11.3, 12.6], "ωB97M-V": [8.8, 10.9, 12.3], "spread": [3.5, 2.8, null]}}}, "fastest_reaction_by_r²SCAN+rVV10_at_250_C": {"equation": "N–H* + Si(nPr)(OMe)₃ → N–Si(nPr)(OMe)₂* + MeOH", "sort": "exchange of its OMe with the face's N–H", "lengths_at_its_top_Å": {"N–H, parting": 1.06, "Si–O, parting": 2.54, "H–O, forming": 1.56, "Si–N, forming": 1.83}, "barrier_eV": {"r²SCAN+rVV10": 1.37, "rev-vdW-DF2": 1.28, "optB88-vdW": 1.34, "HSE06-D3(BJ)": 1.37, "ωB97M-V": 1.48, "spread": "0.20 eV (15%)"}, "top_eV": {"r²SCAN+rVV10": 0.45, "rev-vdW-DF2": 0.47, "optB88-vdW": 0.24, "HSE06-D3(BJ)": 0.4, "ωB97M-V": 0.47, "spread": "0.23 eV (51%)"}, "reaction_energy_with_the_by_product_in_the_gas_eV": {"r²SCAN+rVV10": -0.14, "rev-vdW-DF2": -0.08, "optB88-vdW": -0.25, "HSE06-D3(BJ)": -0.33, "ωB97M-V": -0.2, "spread": "0.25 eV (179%)"}, "desorption_barrier_of_the_by_product_eV": {"r²SCAN+rVV10": 0.53, "rev-vdW-DF2": 0.48, "optB88-vdW": 0.59, "HSE06-D3(BJ)": 0.5, "ωB97M-V": 0.55, "spread": "0.11 eV (21%)"}, "vibrations": "calculated", "log10_prefactor_per_second_at_250_C": 10.9}, "log10_rate_of_the_fastest_reaction_per_site_per_second": {"r²SCAN+rVV10": [-9.3, -8.2, -7.5], "rev-vdW-DF2": [-9.6, -8.5, -7.7], "optB88-vdW": [-6.8, -6.2, -5.8], "HSE06-D3(BJ)": [-8.7, -7.7, -7.0], "ωB97M-V": [-9.5, -8.4, -7.6], "spread": [2.8, 2.3, 1.9]}}}, "inhibitor_layers": {"W(110)": {"form": "a layer of SiC₅H₁₃O₂ and CH₂O from Si(nPr)(OMe)₃, held by Si–W and O–W bonds (Si(nPr)(OMe)₃ → SiC₅H₁₃O₂* + CH₂O* + ½ H₂)", "doubts": ["Some of these results are doubtful; see the notes after them."], "molecules_in_the_cell": 3, "molecules_per_nm2": 2.0, "height_Å": 6.3, "bonds_to_the_face_of_its_largest_fragment": {"Si–W": {"for_each_molecule": 1.0, "mean_Å": 2.51}, "O–W": {"for_each_molecule": 2.0, "mean_Å": 2.21}}, "share_of_the_face_hidden_from_above": 0.98, "widest_opening_from_above_Å": 0.8, "widest_opening_with_one_missing_Å": 5.0, "energy_of_adding_the_first_eV": {"r²SCAN+rVV10": -2.94, "rev-vdW-DF2": -2.58, "optB88-vdW": -2.53, "spread": "0.41 eV (14%)"}, "loss_by_heat": {"equation": "C₅H₁₃O₂Si* → C₃H₇* + C₂H₆O₂Si*", "doubts": ["Some of these results are doubtful; see the notes after them."], "top_eV": {"r²SCAN+rVV10": 1.56, "rev-vdW-DF2": 1.5, "optB88-vdW": 1.53, "spread": "0.06 eV (4%)"}, "reaction_energy_eV": {"r²SCAN+rVV10": 1.3, "rev-vdW-DF2": 1.28, "optB88-vdW": 1.33, "spread": "0.05 eV (4%)"}, "vibrations": "estimated", "notes_on_the_results": {"doubts": ["By r²SCAN+rVV10 at 250 °C its product mostly falls back, so its rate of crossing is an upper limit on its decomposing by this path.", "A stretch of its way has no located saddle, and a higher one may lie there.", "Its top has no imaginary vibration among the atoms that were moved, so it's very flat, or needs more of the face to move.", "In C₅H₁₃O₂Si* → C₃H₇* + C₂H₆O₂Si* nothing was followed to the gas. Its products lie where the path ended, which may be far above their lowest places. So the molecule may decompose nearly as fast as it crosses that top.", "Its molecules also rest on the face by a fully bonded N, O or S. Scissions at that atom weren't searched, so the layer may go far sooner than this."]}}, "notes_on_the_results": {"doubts": ["The program warned of the cell with 4 molecules (density in vacuum)."]}}, "Si₃N₄": {"no_layer": "No layer was built, since by r²SCAN+rVV10 the whole molecule leaves within a second even at 100 °C, and no reaction that was found would leave a lasting product within an hour at 1 kPa and up to 400 °C."}}, "precursor_on_a_full_layer": {"W(110)": {"note": "These take the layer as given, though r²SCAN+rVV10 doesn't show it to stay at 350 °C.", "cell": "1.48 nm², with 159 atoms in the slab and its layer, 2×2 k-points and a cutoff of 540 eV", "whole_molecule": {"held_by": "no bond or hydrogen bond, going by distances", "shortest_distances_Å": {"its O to an inhibitor's H": 2.49}, "height_of_its_Mo_above_the_undisturbed_layer's_highest_heavy_atom_Å": 0.8, "bader_charge_of_the_bound_molecule_e": -0.08, "binding_energy_eV": {"r²SCAN+rVV10": -0.63, "rev-vdW-DF2": -0.56, "optB88-vdW": -0.81, "spread": "0.25 eV (40%)"}, "vibrations": "estimated", "desorption": {"log10_prefactor_per_second_at_250_C": 16.4, "log10_rate_constant_per_second": {"r²SCAN+rVV10": [10.2, 11.4, 12.2], "rev-vdW-DF2": [11.1, 12.2, 12.8], "optB88-vdW": [8.2, 9.8, 10.8], "spread": [2.9, 2.4, 2.0]}}}, "fastest_reaction_by_r²SCAN+rVV10_at_250_C": {"equation": "Mo(CO)₆ → Mo(CO)₅* + CO*", "doubts": ["Its way in between the inhibitors wasn't followed all the way from the gas, and may have a higher point.", "Some of these results are doubtful; see the notes after them."], "sort": "scission of its Mo–CO bond", "reaction_energy_eV": {"r²SCAN+rVV10": -1.92, "rev-vdW-DF2": -1.22, "optB88-vdW": -1.19, "spread": "0.73 eV (38%)"}, "vibrations": "estimated", "notes_on_the_results": {"doubts": ["No barrier was found on the path to its product. By r²SCAN+rVV10 at 250 °C its product mostly falls back, so its rate rests on the assumed further step, and would be higher if that is quicker.", "That nothing hinders its way from the gas is the learned potential's finding alone.", "The search moved inhibitors by up to 2.4 Å across the face, and the energies include that. No barrier to those moves was calculated, so the layer may block more than this shows.", "Other bonds changed too, or an inhibitor was pushed up, and the energies include that."]}}, "log10_rate_of_the_fastest_reaction_per_site_per_second": {"r²SCAN+rVV10": [4.2, 1.0, -1.8], "rev-vdW-DF2": [-3.0, -5.7, -7.5], "optB88-vdW": [-3.4, -6.0, -7.3], "spread": [7.6, 7.0, 5.7]}, "other_reactions": [{"equation": "[C₅H₁₃O₂Si]* + Mo(CO)₆ → [C₅H₁₃O₂Si]Mo(CO)₅* + CO, where the inhibitor's group is in square brackets", "doubts": ["Some of these results are doubtful; see the notes after them."], "r²SCAN+rVV10": {"reaction_energy_with_the_by_product_in_the_gas_eV": 1.23}, "notes_on_the_results": {"doubts": ["Its saddle wasn't followed down to the reactants and the products."]}}]}}, "precursor_on_a_layer_with_one_molecule_missing": {"W(110)": {"note": "These take the layer as given, though r²SCAN+rVV10 doesn't show it to stay at 350 °C.", "cell": "1.48 nm², with 134 atoms in the slab and its layer, 2×2 k-points and a cutoff of 540 eV", "not_searched": ["No further reaction was searched, since in the learned potential the precursor reacts freely with the face itself."], "whole_molecule": {"held_by": "bonding of its O to the face's W", "shortest_distances_Å": {"its O to the face's W": 2.26}, "height_of_its_Mo_above_the_undisturbed_layer's_highest_heavy_atom_Å": -0.1, "bader_charge_of_the_bound_molecule_e": -0.22, "binding_energy_eV": {"r²SCAN+rVV10": -0.8, "rev-vdW-DF2": -0.62, "optB88-vdW": -0.9, "spread": "0.28 eV (35%)"}, "vibrations": "estimated", "desorption": {"log10_prefactor_per_second_at_250_C": 17.0, "log10_rate_constant_per_second": {"r²SCAN+rVV10": [7.8, 9.6, 10.7], "rev-vdW-DF2": [10.0, 11.3, 12.2], "optB88-vdW": [6.7, 8.7, 10.0], "spread": [3.3, 2.6, 2.2]}}}, "fastest_reaction_by_r²SCAN+rVV10_at_250_C": {"equation": "Mo(CO)₆ → Mo(CO)₅* + CO*", "doubts": ["Some of these results are doubtful; see the notes after them."], "sort": "scission of its Mo–CO bond", "lengths_at_its_top_Å": {"Mo–C, parting": 2.88}, "barrier_eV": "Its top lies below the bound state that is given.", "top_eV": {"r²SCAN+rVV10": -4.96, "rev-vdW-DF2": -4.25, "optB88-vdW": -4.03, "spread": "0.93 eV (19%)"}, "reaction_energy_eV": {"r²SCAN+rVV10": -5.2, "rev-vdW-DF2": -4.48, "optB88-vdW": -4.24, "spread": "0.96 eV (18%)"}, "vibrations": "estimated", "notes_on_the_results": {"doubts": ["Its saddle wasn't followed down to the reactants and the products.", "The search met a form of the layer that lies 0.20 eV below the one that it was given, and its energies count from that.", "The search took the layer to a still lower form. Relaxed alone in r²SCAN+rVV10, it lies 0.07 eV lower for the reaction's top, and that energy counts from it. No barrier to the layer's change was calculated."]}}, "log10_rate_of_the_fastest_reaction_per_site_per_second": {"r²SCAN+rVV10": [4.2, 4.2, 4.1], "rev-vdW-DF2": [4.2, 4.2, 4.1], "optB88-vdW": [4.2, 4.2, 4.1], "spread": [0.0, 0.0, 0.0]}, "other_reactions": [{"equation": "Mo(CO)₆ → its products* (Mo–C parted)", "doubts": ["Some of these results are doubtful; see the notes after them."], "r²SCAN+rVV10": {"reaction_energy_eV": -5.2}, "notes_on_the_results": {"doubts": ["No barrier was found.", "That nothing hinders its way from the gas is the learned potential's finding alone.", "The search met a form of the layer that lies 0.20 eV below the one that it was given, and its energies count from that."]}}], "notes_on_the_results": {"doubts": ["The search met a form of the layer that lies 0.20 eV below the one that it was given, and its energies count from that."]}}}, "comparison": {"about": "These are calculated steps on ideal slabs, and no forecast of whether or where a film grows, even where the methods agree. A rule that we built on such steps called 22 of 50 published cases of selective deposition rightly (44%), where always saying “no selectivity” gets 25. What follows comes from the same states as the rates above. The precursor's uptake is how often an empty site gains it for at least a second. Where the bound molecule stays that long, every collision is assumed to count, less any that a calculated saddle before that state turns back. Otherwise it's the collisions times the chance of its likeliest reaction that leaves its central atom there. It has a range where a product can fall back or carry that atom off, or where the whole molecule, if it ignored its neighbours, would fill most sites but leaves within a second, as the further step that uses that state up takes a second or no time. Where r²SCAN+rVV10 has a by-product leave within that second, its calculated exit is the further step, and gives no range. By our own criterion the inhibitor stays where a lone molecule takes the layer's form within 100 s at 100 Pa, and then can't return to the gas within a second. A form that loses an H to a metal, or an acidic one to a bare metallic nitride's N or a metal's adsorbed O (whose hop to the metal is assumed), stays instead unless it's over 0.2 eV uphill in free energy, with that H adsorbed or gone as H₂ at 0.1 Pa, and always where we lack the H's energy. The layer is then taken to be complete, unless heat removes one of its molecules, or takes one over the top of a scission on a metal (other than a β hydrogen's), within a second, which may only thin it, and the precursor then has no rate. Nor has it where a form that wouldn't last crosses such a top, or loses one of two fragments other than H, sooner than it returns to the gas. Otherwise, where no form stays the surface is taken to be clean, though a few molecules may still break there, and where only another form does, whose layer wasn't calculated, the precursor has no rate. A layer is full by our own cut-off on what a further molecule gains, and a missing molecule's site is as it was before the inhibitor came. Further bonds, cross-links and reactions of a molecule's leftover ligands are left out, and only a few sorts of loss were searched. A form that has given off a by-product is assumed not to return, though on a hydroxylated oxide it might, by taking a neighbouring OH's proton.", "the_inhibitor's_fate": {"W(110)": {"note": "These leave out a possible way of decomposing, which wasn't searched.", "r²SCAN+rVV10": ["stays unless it decomposes", "stays unless it decomposes", "may decompose"], "rev-vdW-DF2": ["stays unless it decomposes", "stays unless it decomposes", "may decompose"], "optB88-vdW": ["stays unless it decomposes", "stays unless it decomposes", "may decompose"]}, "Si₃N₄": {"r²SCAN+rVV10": ["reacts too slowly to stay", "reacts too slowly to stay", "reacts too slowly to stay"], "rev-vdW-DF2": ["reacts too slowly to stay", "reacts too slowly to stay", "reacts too slowly to stay"], "optB88-vdW": ["reacts too slowly to stay", "reacts too slowly to stay", "reacts too slowly to stay"], "HSE06-D3(BJ)": ["reacts too slowly to stay", "reacts too slowly to stay", "reacts too slowly to stay"], "ωB97M-V": ["reacts too slowly to stay", "reacts too slowly to stay", "reacts too slowly to stay"]}}, "log10_of_the_precursor's_uptake_on_W(110)_over_that_on_Si₃N₄": {"without the inhibitor": {"r²SCAN+rVV10": [11.8, 10.3, 9.3], "rev-vdW-DF2": [13.2, 11.5, 10.3], "optB88-vdW": [10.4, 9.2, 8.4], "spread": [2.8, 2.3, 1.9]}}, "at_250_C": {"the inhibitor": "By r²SCAN+rVV10, on W(110) the inhibitor stays unless it decomposes, and on Si₃N₄ it reacts too slowly to stay. On W(110) heat breaks up a better-held molecule of the layer in very roughly 10^2 s (C₅H₁₃O₂Si* → C₃H₇* + C₂H₆O₂Si*, +1.3 eV), though its fragments lie so high, where its path ended, that they would nearly always rejoin. What that leaves can differ from the calculated gap. On W(110) the layer may decompose far sooner than calculated, by a scission that wasn't searched. On W(110) each of its molecules keeps a reactive group on its Si, whose further reactions are left out. On W(110) no rate is given for the layer's loss by H₂.", "without the inhibitor": "By r²SCAN+rVV10, on W(110) the precursor binds by 5.5 eV and stays, and is assumed to be taken up at every collision, which is an upper limit, as any barrier on its way in is left out. On W(110) its bound state already has a bond far longer than in the gas, and so is partly reacted. On Si₃N₄ the precursor is taken up by reacting (Mo(CO)₆ → Mo(CO)₅* + CO), at about 10^-6 s⁻¹. Its calculated uptake is at least tenfold faster on W(110) by all 3 methods."}}, "run_times": {"about": "Measured hours of all the calculations that this pair draws on, most of which other records share. A card is a GPU.", "programs": ["dft", "dft", "PET-MAD-S 1.6.0", "simple-dftd3 1.7"], "r²SCAN+rVV10": {"core_hours": 1333.58, "card_hours": 0.62}, "rev-vdW-DF2": {"core_hours": 175.79}, "optB88-vdW": {"core_hours": 175.68}, "HSE06-D3(BJ)": {"core_hours": 0.07, "card_hours": 0.07}, "ωB97M-V": {"core_hours": 0.17, "card_hours": 0.13}, "searches, and other runs": {"core_hours": 426.91, "card_hours": 0.15}}}